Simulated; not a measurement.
{"formula": "Pb(OH)I", "space_group": "Pnma", "property": "orbital make-up of the electronic states", "method": {"name": "r²SCAN, with Löwdin's projections of the states", "program": "our DFT code", "known_error": "In our tests on 61 crystals, our DFT code and VASP agreed within 0.05 eV on a centre and 1 point on a share nine times in ten, but another choice of orbitals often changes a share by 10 to 60% of itself, and typically moves a centre by 0.1 eV, or by 0.3 for an early metal's d and 0.7 for a metal's p."}, "notes": ["Our DFT code projects the states on free atoms' orbitals, made orthogonal by Löwdin's method, and our own script averages over energy, so counts and shares are approximate.", "A shell's centre is the mean energy of the middle 80% of its filled states, over all its element's atoms, and its marks are the means around their 10% and 90% points. Its count includes its share of the bonds, so a formally empty shell has one too.", "What a shell has below the lowest energy that is counted, as in the 2s bands of N, O and F, is left out, so its count can be short.", "Energies are from the valence-band top, and states are counted down to −12 eV, or −17 for Pb 6s. A shell may have gaps between its marks, so its centre is a mean and needn't be a level. Weight in a distant band can pull a mark far out, and the centre too.", "The shares of the highest filled and the lowest empty state are means over any states that are degenerate with them. Those within 0.3 eV can differ, since a flatter band nearby can outweigh that state.", "The rest of the states lies in shells that aren't named, such as most elements' outer s, or in no orbital, as between the atoms.", "These states are calculated without spin–orbit coupling, which would split I 5p and Pb 6p.", "The remaining notes are on the crystal's structure and ground state.", "The gap in r²SCAN is typically 20 to 30% too narrow, by our tests.", "With spin–orbit coupling a gap in r²SCAN is usually too narrow, so it needn't be nearer the real one than the gap without."], "structure": {"cell": {"a": 7.913, "b": 4.233, "c": 10.558}, "sites": [["Pb", "4c", 0.1803, 0.25, 0.0794], ["O", "4c", 0.3858, 0.25, 0.4656], ["H", "4c", 0.3145, 0.25, 0.3911], ["I", "4c", 0.4483, 0.25, 0.819]], "relaxed_in": "r²SCAN", "starting_structure": "a calculated one from the Materials Project"}, "values": {"filled_shells": {"Pb 6s": {"electrons_per_atom": 1.9, "centre_eV": -6.2, "lower_mark_eV": -7.7, "upper_mark_eV": -0.9}, "Pb 6p": {"electrons_per_atom": 1.2, "centre_eV": -2.92, "lower_mark_eV": -8.6, "upper_mark_eV": -1.0}, "O 2p": {"electrons_per_atom": 4.9, "centre_eV": -3.7, "lower_mark_eV": -7.1, "upper_mark_eV": -1.2}, "H 1s": {"electrons_per_atom": 0.3, "centre_eV": -6.02, "lower_mark_eV": -7.7, "upper_mark_eV": -4.6}, "I 5p": {"electrons_per_atom": 5.4, "centre_eV": -1.0, "lower_mark_eV": -2.5, "upper_mark_eV": -0.3}}, "shares_within_0.3_eV_of_the_valence_band_top_percent": {"I 5p": 87, "Pb 6s": 6, "O 2p": 5, "Pb 6p": 1, "the rest": 1}, "shares_within_0.3_eV_of_the_conduction_band_bottom_percent": {"Pb 6p": 74, "I 5p": 6, "H 1s": 3, "O 2p": 2, "the rest": 14}, "shares_of_the_highest_filled_state_percent": {"I 5p": 98, "O 2p": 1, "Pb 6p": 1}, "shares_of_the_lowest_empty_state_percent": {"Pb 6p": 78, "I 5p": 3, "O 2p": 2, "H 1s": 2, "the rest": 15}}, "ground_state": {"method": "r²SCAN", "program": "our DFT code", "energy_above_hull_meV_per_atom": 0, "magnetic_order": "none"}, "run_times": {"this_property": ["Our DFT code, r²SCAN single point with density of states (16 atoms, 72 k-points, 546-point k-mesh for the density of states): 25 s on 16 vCPUs (AMD EPYC)."]}}